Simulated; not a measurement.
{"formula": "Mg2RuPt9", "space_group": "P4/mmm", "property": "Mössbauer parameters", "of": {"nucleus": "99Ru"}, "method": {"name": "r²SCAN", "program": "dft", "known_error": "In our tests its isomer shifts missed 11 measured ones by 0.06 mm/s on average, of a range of 1.9."}, "notes": ["The parameters are for atoms at rest. Velocities are for the γ ray of 89.4 keV.", "The hyperfine field rests on the calculated magnetic order, leaves out its orbital and dipolar parts, which can be as large, and isn't given as a value. In our tests on two oxides, with parallel spins, it was 0.9 and 2.9 times the measured one.", "The isomer shift is against Ru metal, from the density at the nucleus by a straight line that is fitted to the measured shifts of 11 sites. Four of those are complex ions, which we calculated in salts of our own choice. We haven't compared this nucleus's calculated couplings with measured ones.", "Spin–orbit coupling is left out, which can move the gradients at and beside Pt. In our tests it moved some heavy elements' by next to nothing, and Bi's in Bi₂Se₃ by over half.", "The remaining notes are on the crystal's structure and ground state.", "The magnetic orders were compared without spin–orbit coupling, which is strong on Ru, and can change which is lowest.", "r²SCAN can give a metal moments that are too large, or that the real one lacks, and can choose the wrong order."], "caution": "Some of these results are doubtful; see the notes after them.", "values": {"sites": {"Ru": {"isomer_shift_mm_per_s": -0.45, "quadrupole_coupling_mm_per_s": null, "contact_hyperfine_field_T": null}}}, "structure": {"cell": {"a": 3.925, "c": 11.791}, "sites": [["Mg", "2g", 0, 0, 0.3357], ["Ru", "1a", 0, 0, 0], ["Pt", "1c", 0.5, 0.5, 0], ["Pt", "2e", 0, 0.5, 0.5], ["Pt", "2h", 0.5, 0.5, 0.3335], ["Pt", "4i", 0, 0.5, 0.1657]], "relaxed_in": "r²SCAN", "starting_structure": "a calculated one from the Alexandria database"}, "ground_state": {"method": "r²SCAN", "program": "dft", "energy_above_hull_meV_per_atom": 16, "magnetic_order": "antiferromagnetic"}, "notes_on_the_results": {"notes": ["At Ru the quadrupole coupling comes out as 0.05 mm/s in size. That isn't given as a value, since a coarser mesh of k-points changes it by 0.06 mm/s.", "At Ru the calculation gives a contact hyperfine field of size 46.0 T."]}, "run_times": {"this_property": ["r²SCAN single point with electric field gradients, 2 runs (24 atoms, spin-polarised): 69 s (324 k-points) and 1.7 min (512 k-points) on 16 vCPUs (Intel Xeon)."]}}